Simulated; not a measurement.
{"formula": "Li4PdGaO6", "space_group": "C2", "property": "magnetic ground state among collinear orders", "method": {"name": "r²SCAN", "program": "dft", "known_error": "On oxides and halides that come out as metals without a U in our tests, it told rightly whether a magnet has a net moment or is an antiferromagnet in 25 of 44, and gave moments to 32 of 38 that have no magnetic order. Its competing phases and elements may have used any of our builds. Put on one zero, their energies agreed within 0.13 meV per atom in nine of ten, but about one magnetic run in fifty ended in another state."}, "notes": ["The moments are spins alone, and a site's is that within a sphere whose radius is about 0.4 of its atom's shortest bond.", "A label such as O1 counts that element's sites, in the structure's order.", "Without a U, r²SCAN can turn an insulating oxide or halide with moments into a metal.", "r²SCAN can give a metal moments that are too large, or that the real one lacks, and can choose the wrong order."], "caution": "Some of these results are doubtful; see the notes after them.", "structure": {"cell": {"a": 5.069, "b": 8.794, "c": 5.03, "beta": 109.82}, "sites": [["Li", "2a", 0, 0, 0], ["Li", "2a", 0, 0.3169, 0], ["Li", "2a", 0, 0.6514, 0], ["Li", "2b", 0, 0.1575, 0.5], ["Pd", "2b", 0, 0.49, 0.5], ["Ga", "2b", 0, 0.8231, 0.5], ["O", "4c", 0.228, 0.6571, 0.7342], ["O", "4c", 0.2473, 0.8329, 0.2677], ["O", "4c", 0.2469, 0.4822, 0.2681]], "relaxed_in": "r²SCAN", "starting_structure": "a calculated one from the Open Quantum Materials Database"}, "values": {"magnetic_order": "ferromagnetic", "kind_of_order_is_decided_in_this_method": true, "net_moment_μB_per_formula_unit": 1.0, "magnetisation_T": 0.11, "site_moments_μB": {"Pd": 0.24, "O1": 0.09, "O2": 0.12, "O3": 0.13}, "spin_polarisation_at_fermi_level_percent": -97, "whole_band_gap_of_the_insulating_spin_eV": 2.46, "list_of_orders": [{"order": "parallel spins", "energy_meV_per_magnetic_atom": 0}, {"order": "spins opposed in none of the Pd–Pd pairs at 5.03 Å and 1/3 at 5.07 Å", "energy_meV_per_magnetic_atom": 19.3}, {"order": "spins opposed in all of the Pd–Pd pairs at 5.03 Å and none at 5.07 Å", "energy_meV_per_magnetic_atom": 29}, {"order": "spins opposed in none of the Pd–Pd pairs at 5.03 Å and 2/3 at 5.07 Å", "energy_meV_per_magnetic_atom": 30}]}, "ground_state": {"method": "r²SCAN", "program": "dft", "energy_above_hull_meV_per_atom": 48}, "notes_on_the_results": {"notes": ["By their coarse meshes of k-points, the list's energies can be several meV off.", "The polarisation is averaged over about 0.1 eV, and is negative since it favours the minority spin.", "This is the lowest state found from eight collinear starts. The list's distances and energies, per Pd, are from rougher runs with fewer k-points, on the structure relaxed from parallel spins. With the two compared states relaxed and with the full k-points, the best other state of short period (spins opposed in none of the pairs at 5.03 Å and 2/3 at 5.07 Å) lies 27 meV per Pd higher. An order that turns over less often, as with two layers up and two down, or unevenly, as with one spin in four, lies closer to parallel spins, at +17.5 meV per Pd with the full k-points, but isn't counted as the best other state. The list leaves out the state without moments, which lies at +43.", "The ground state's Fermi level lies about 0.4 eV below a gap of about 2.0 eV, with 1 hole between them for every 12 atoms. It is a half-metal, with its gap in the majority spin."]}}